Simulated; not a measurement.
{"formula": "CsK2Ag3Sb2", "space_group": "R-3m", "property": "refractive index and optical absorption", "method": {"name": "r²SCAN+rVV10 by independent particles, moved to HSE06's gap, without excitons, local fields, phonons or spin–orbit coupling", "program": "dft", "known_error": "In our tests on 54 crystals with direct gaps over 1.2 eV, it missed the refractive index measured below the gap by 3% on average, while Abbe numbers were about a quarter too high, and absorption near the edge was often only half the measured."}, "notes": ["If p, d or f levels of Sb form a band edge, spin–orbit coupling mixes them, which can shrink the spread between polarisations.", "The onsets share the error of HSE06's gap. In our tests on 80 compounds of Cu or Ag, HSE06 missed the measured gap by 0.35 eV on average, and was usually too narrow.", "Coordinates of k are in the reciprocal axes of the conventional cell.", "The remaining notes are on the crystal's structure and ground state.", "The gap in r²SCAN+rVV10 is typically 20 to 30% too narrow, by our tests.", "With spin–orbit coupling a gap in r²SCAN+rVV10 is usually too narrow, so it needn't be nearer the real one than the gap without."], "caution": "Some of these results are doubtful; see the notes after them.", "structure": {"cell": {"a": 6.194, "c": 22.913}, "sites": [["Cs", "3a", 0, 0, 0], ["K", "6c", 0, 0, 0.4138], ["Ag", "9d", 0.5, 0, 0.5], ["Sb", "6c", 0, 0, 0.2554]], "relaxed_in": "r²SCAN+rVV10", "starting_structure": "a calculated one from the Open Quantum Materials Database"}, "values": {"refractive_index_at_long_wavelengths": 2.87, "electronic_permittivity": 8.25, "refractive_index_at_589_nm": 3.8, "refractive_index_at_589_nm_by_polarisation": {"across c": 3.74, "along c": 3.93}, "birefringence_at_long_wavelengths": 0.087, "birefringence_at_589_nm": 0.193, "abbe_number": null, "onset_of_direct_absorption_at_1_per_μm_eV": 1.62, "onset_above_band_gap_eV": 0.03, "onset_of_direct_absorption_at_10_per_μm_eV": 2.15, "direct_absorption_at_589_nm_per_μm": 7.7, "efficiency_of_an_ideal_solar_cell_0.5_μm_thick_by_direct_absorption_percent": 29.0}, "ground_state": {"method": "r²SCAN+rVV10", "program": "dft", "energy_above_hull_meV_per_atom": 0, "magnetic_order": "none"}, "notes_on_the_results": {"notes": ["Every transition is moved up by 0.32 eV, which makes the least direct gap 1.59 eV, as in HSE06. That is also its band gap, to within 0.02 eV.", "The transition across r²SCAN+rVV10's least direct gap, at the zone-boundary point k = (0, 0, 1.5), is allowed: its Kane energy 2|p|²/m is 3.66 eV, as a mean over polarisations (5.5 across c and 0.00 along c). That is summed over the 2 transitions within about 0.03 eV of the lowest.", "Some polarisation reaches 1 per μm at 1.60 eV, and at 1.90 eV all of them do, a spread of 0.30 eV. By axis, it is first reached at 1.60 eV across c and 1.90 eV along c.", "Up to 9 eV, the mean ε₂, smoothed by 0.1 eV, has peaks of 14 at 3.0 eV and 14 at 3.5 eV.", "Light of 589 nm lies above the direct gap, so the index there is the real part of a complex one, which we haven't tested and which can change fast with the wavelength. The mean index rises by 0.6704 from 656 to 486 nm, for an Abbe number of 4.2, which doesn't count, since the crystal absorbs at or near those wavelengths.", "Sunlight (AM1.5G) offers 26.1 mA/cm² above the band gap of 1.58 eV, of which a film 500 nm thick on a mirror, with no reflection at its front, absorbs 24.6. With only the radiative loss of a perfect absorber with that gap, a film's efficiency would be 29.0%.", "Spin–orbit coupling, which is left out, narrows the least direct gap by 0.14 eV, and may move the onsets by as much."]}, "run_times": {"this_property": ["HSE06 single point with band energies (8 atoms, 108 k-points, bands at 3 k-points): 35 s on 16 vCPUs (AMD EPYC).", "r²SCAN+rVV10 single point with independent-particle optics (8 atoms, 108 k-points, 102 bands, k·p interpolation between the k-points): 59 s on 4 vCPUs (Intel Xeon).", "r²SCAN+rVV10 single point with independent-particle optics (8 atoms, 108 k-points, 1 k-point for the optics, 14 empty bands): 35 s on 4 vCPUs (Intel Xeon).", "Together these used 16 vCPU-minutes."]}}